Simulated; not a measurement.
{"formula": "MnF2", "space_group": "P4_2/mnm", "property": "the electronic and static permittivities, Born charges and optical vibrations at Γ", "method": {"name": "the dielectric response, starting from the crystal as relaxed in RPBE", "program": "our DFT code", "run_in": "RPBE", "as_run": ["Our DFT code calculated the response to a field and the vibrations at Γ by perturbation theory in RPBE, for the relaxed crystal, in its magnetic order."], "by_quantity": ["birefringence: RPBE, of the electrons alone, at long wavelengths; in size", "refractive index: RPBE, of the electrons alone, at long wavelengths"], "in_general": "Perturbation theory gives the electronic permittivity and, except in most magnets, the Born charges. Where it can't take the ground state's functional, another stands in. Harmonic vibrations give the ions' part. Against measurements, r²SCAN's electronic permittivity was typically 5% off (HSE06's 2%), at worst 31% high or 66% low, and the top frequency 3%. Across 120 crystals, r²SCAN's static permittivity was typically 4% off below 20, and 21% above. Our DFT code gives the electrons' response and force constants. A repeat uses VASP. Our own scripts take slopes where runs give only forces or Berry phases, impose symmetry and sum rules, find the modes, and apply Gonze and Lee's formulas."}, "notes": ["Our DFT code calculated the response to a field and the vibrations at Γ by perturbation theory in RPBE, for the relaxed crystal, in its magnetic order."], "values": {"electronic_permittivity": 2.68, "static_permittivity": 10.0, "refractive_index": 1.638, "birefringence": 0.009, "lowest_optical_vibration_at_Γ_in_cm⁻¹": 78, "highest_vibration_at_Γ_without_the_longitudinal_shift_in_cm⁻¹": 418, "highest_vibration_at_Γ_with_the_longitudinal_shift_in_cm⁻¹": 428}, "structure": {"cell": {"a": 5.03, "c": 3.362}, "sites": [["Mn", "2a", 0, 0, 0], ["F", "4f", 0.3044, 0.3044, 0]], "relaxed_in": "RPBE", "starting_structure": "a measured one from the Crystallography Open Database"}, "notes_on_the_results": {"notes": ["Electronic permittivity ε∞, with the ions held: 2.67 in the plane of a and b and 2.70 along c, with a mean of 2.68. Well below the gap and above the vibrations, the mean gives a refractive index of 1.638, and the birefringence is 0.009, with the higher index for a field along c.", "Born charges in e, as means over directions: Mn +2.45 (principal values +2.14, +2.56 and +2.64), F −1.22 (principal values −1.67, −1.32 and −0.68).", "Static permittivity, with the ions free and the cell held: 10.0 in the plane of a and b and 10.0 along c, with a mean of 10.0. Of the 7.35 that the ions add to the mean, 3.14 comes from the vibration at 155 cm⁻¹ (kinetic energy 71% F and 29% Mn), 2.44 from that at 221 cm⁻¹ (59% F and 41% Mn) and 1.34 from that at 291 cm⁻¹ (83% F and 17% Mn). The polar vibrations' mean frequency, weighted by what each adds and taken over inverse squares, is 189 cm⁻¹.", "Optical vibrations at Γ, without the longitudinal shift, in cm⁻¹: 78, 112, 155* (×2), 188 (×2), 220, 221*, 224* (×2), 262, 265, 291* (×2), 418. Those marked * are infrared-active. The lowest one's kinetic energy is 100% F, and the highest one's 100% F. With the field that a long polar wave brings, the highest frequency in any direction is 428 cm⁻¹, and that vibration's kinetic energy is 69% F and 31% Mn."]}, "run_times": {"this_calculation": ["Our DFT code, RPBE DFPT Γ-point phonons, permittivity and Born charges with their ground state (6 atoms, 160 k-points, 640-point k-mesh for the field's response in a reduced basis, spin-polarised): 94 s on 16 vCPUs (Intel Xeon)."]}}